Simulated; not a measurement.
{"formula": "Na2In2GeS6", "space_group": "Cc", "property": "effective masses", "method": {"name": "r²SCAN+rVV10 without spin–orbit coupling or phonons, as the bare bands' conductivity masses, averaged over each edge's carriers at 300 K", "program": "The DFT code and BoltzTraP2 26.3.1", "known_error": "In our tests against HSE06 with spin–orbit coupling, r²SCAN's mean masses were 8% off for the electrons of 12 semiconductors and 13% off for the holes of nine, which were mostly too light."}, "notes": ["A carrier's mass is the harmonic mean over directions.", "The distance to the next band is the least at one k-point, among the states within 0.1 eV of the edge.", "The remaining notes are on the crystal's structure and ground state.", "The gap in r²SCAN+rVV10 is typically 20 to 30% too narrow, by our tests."], "structure": {"cell": {"a": 12.164, "b": 7.771, "c": 12.294, "beta": 109.05}, "sites": [["Na", "4a", 0, 0.0754, 0], ["Na", "4a", 0.2203, 0.3023, 0.6684], ["In", "4a", 0.0396, 0.4184, 0.3131], ["In", "4a", 0.3543, 0.0649, 0.0073], ["Ge", "4a", 0.2927, 0.2241, 0.2538], ["S", "4a", 0.02, 0.2758, 0.4832], ["S", "4a", 0.2156, 0.0022, 0.8099], ["S", "4a", 0.2173, 0.2526, 0.0655], ["S", "4a", 0.251, 0.4558, 0.3399], ["S", "4a", 0.4169, 0.1965, 0.626], ["S", "4a", 0.4843, 0.2294, 0.3021]], "relaxed_in": "r²SCAN+rVV10", "starting_structure": "a measured one from the Crystallography Open Database"}, "values": {"electron_mass_mₑ": 0.52, "electron_masses_by_direction_mₑ": {"at 3° from [101]": 0.46, "at 4° from [10−1]": 0.55, "along b": 0.56}, "electron_density_of_states_mass_mₑ": 0.52, "effective_density_of_conduction_states_at_300_K_per_cm3": 9.3e+18, "conduction_bottom_at": "Γ", "distance_to_the_next_conduction_band_eV": 0.09, "hole_mass_mₑ": 1.7, "hole_masses_by_direction_mₑ": {"at 3° from [101]": 0.65, "at 3° from [10−1]": 8.3, "along b": 17}, "hole_density_of_states_mass_mₑ": 4.2, "effective_density_of_valence_states_at_300_K_per_cm3": 2.1e+20, "valence_top_at": "Γ", "distance_to_the_next_valence_band_eV": 0.02}, "ground_state": {"method": "r²SCAN+rVV10", "program": "dft", "energy_above_hull_meV_per_atom": 9, "magnetic_order": "none"}, "run_times": {"this_property": ["r²SCAN+rVV10 single point with band energies, 6 runs (22 atoms, 24 k-points): from 15 s (bands at 15 k-points) to 2.0 min (bands at 320 k-points) on 16 vCPUs (AMD EPYC), summing to 6.6 min.", "r²SCAN+rVV10 single point with band energies (22 atoms, 24 k-points, bands at 1 k-point): 23 s on 4 vCPUs (AMD EPYC).", "BoltzTraP2, band interpolation and Boltzmann transport (22 atoms, 10 bands, 520 irreducible k-points): 15 s on 4 vCPUs (Intel Xeon).", "Together these used 1.8 vCPU-hours."]}}